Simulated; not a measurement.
{"formula": "Mg2Ge", "space_group": "Fm-3m", "property": "sound speeds, the Debye temperature, and rough estimates of the thermal conductivity", "method": {"name": "Christoffel's equation for sound, starting from the crystal as relaxed in optB86b-vdW", "program": "VASP 6.6.1", "run_in": "optB86b-vdW", "by_quantity": ["Debye temperature, longitudinal speed of sound, transverse speed of sound: optB86b-vdW, from the elastic constants"], "in_general": "The elastic constants, from strained cells in the ground state's own method, give the speeds and the Debye temperature. Cahill's model gives the conductivity of a glass, and Slack's formula a rough one for the crystal, with no scattering calculated and the anharmonicity guessed from Poisson's ratio. In our test on 51 measured crystals, with r²SCAN's elastic constants, Slack's was typically off by a factor of 2.6, either way. The ground state's own program gives the stresses. Our own scripts fit the elastic constants to them, and apply the published formulas."}, "values": {"longitudinal_sound_speed_of_a_polycrystal_in_km/s": 5.99, "shear_sound_speed_of_a_polycrystal_in_km/s": 3.78, "Debye_mean_of_the_sound_speeds_in_km/s": 4.16, "highest_sound_speed_in_any_direction_in_km/s": 6.02, "lowest_sound_speed_in_any_direction_in_km/s": 3.76, "acoustic_impedance_of_a_polycrystal_in_MRayl": 18.6, "Debye_temperature_from_the_elastic_constants_in_K": 445, "least_lattice_thermal_conductivity_at_300_K_by_Cahill's_model_in_W/(m_K)": 0.86, "lattice_thermal_conductivity_at_300_K_by_Slack's_formula_in_W/(m_K)": 38.7}, "structure": {"cell": {"a": 6.376}, "sites": [["Mg", "8c", 0.25, 0.25, 0.25], ["Ge", "4a", 0, 0, 0]], "relaxed_in": "optB86b-vdW", "starting_structure": "a measured one from the Crystallography Open Database"}, "notes_on_the_results": {"notes": ["Sound, from the elastic constants by VASP's optB86b-vdW: in a polycrystal 5.99 km/s lengthwise and 3.78 in shear, from a bulk modulus of 52.3 GPa, a shear modulus of 44.5 GPa and a density of 3.11 g/cm³. Its acoustic impedance is 18.6 MRayl.", "The three waves' speeds in km/s are 6.02, 3.76 and 3.76 along a. Over all directions they range from 3.76 to 6.02.", "Debye temperature: 445 K, from a mean speed of 4.16 km/s, which is over the single crystal's directions and weights the slowest waves most.", "Cahill's model gives 0.86 W/(m K) at 300 K for the conductivity that its lattice would have as a glass, which is roughly the least that it could have.", "Slack's formula gives 39 W/(m K) at 300 K, for 3 atoms in the primitive cell and a Grüneisen parameter of 1.17, which is only guessed from Poisson's ratio, 0.17. No scattering of phonons was calculated."]}, "run_times": {"this_calculation": ["The learned potential PET-OMat, finite-difference Hessian to precondition DFT's relaxation, 2 runs (3 atoms): 8 to 9 s each on 4 vCPUs (AMD EPYC).", "VASP, optB86b-vdW relaxation in a fixed cell for the elastic constants, 2 runs (3 atoms, 16×16×16 k-mesh, 2 steps): 3.3 min each on 16 vCPUs (AMD EPYC).", "Together these used 1.8 vCPU-hours."]}}